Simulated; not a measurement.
{"formula": "Y2Ir3Al5", "space_group": "Cmc2_1", "property": "Bader charges", "method": {"name": "r²SCAN, with Bader's analysis of the density", "program": "our DFT code", "known_error": "In our tests on over 100 crystals, our DFT code's and VASP's mean charges of an element differed by 0.01 e in the median, and by about 0.3 e at most, in perchlorates, where our DFT code's match a calculation with all the electrons."}, "notes": ["Sites are numbered by element in the order of the structure's list, and are given only where an element's atoms differ by 0.05 e or more.", "A Bader charge is not an oxidation state: in a salt it's usually smaller, and in an alloy it also counts how the atoms share the space.", "Our own script averages the atoms' charges, and gives any maximum of the density on a bond between two like atoms of a non-metal or metalloid to those atoms.", "Electrons between the atoms, as in an electride, count as an atom's unless the density has a maximum there.", "The values leave out spin–orbit coupling."], "structure": {"cell": {"a": 4.254, "b": 24.724, "c": 6.772}, "sites": [["Y", "4a", 0, 0.0231, 0], ["Y", "4a", 0, 0.3244, 0.0702], ["Ir", "4a", 0, 0.1098, 0.7501], ["Ir", "4a", 0, 0.2724, 0.5919], ["Ir", "4a", 0, 0.4512, 0.784], ["Al", "4a", 0, 0.0976, 0.3781], ["Al", "4a", 0, 0.2064, 0.8911], ["Al", "4a", 0, 0.2148, 0.285], ["Al", "4a", 0, 0.3725, 0.5265], ["Al", "4a", 0, 0.445, 0.1673]], "relaxed_in": "r²SCAN", "starting_structure": "a calculated one from the Alexandria database"}, "values": {"mean_charges_e": {"Y": 1.68, "Ir": -3.78, "Al": 1.59}, "charges_of_unlike_sites_e": {"Ir1": -3.51, "Ir2": -4.31, "Ir3": -3.51, "Al1": 1.35, "Al2": 1.86, "Al3": 1.44, "Al4": 1.67, "Al5": 1.65}, "mean_basin_volumes_Å3": {"Y": 14.5, "Ir": 35.0, "Al": 8.9}}, "ground_state": {"method": "r²SCAN", "program": "our DFT code", "energy_above_hull_meV_per_atom": 90, "magnetic_order": "none"}, "run_times": {"this_property": ["Our DFT code, r²SCAN single point with Bader charges (20 atoms, 336 k-points): 53 s on 16 vCPUs (Intel Xeon)."]}}